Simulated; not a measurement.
{"formula": "Nb0.5Ti1.5AlC", "space_group": "P6_3/mmc", "property": "random alloy", "of": {"alloy": "(Nb1-xTix)2AlC", "x": 0.75}, "method": {"name": "r²SCAN on a special quasirandom cell of 64 atoms, at 0 K and without the entropy of mixing", "program": "The DFT code, and icet 4.0 for the arrangement", "known_error": "We have no test on such alloys, and in our tests on eight alloys of two metals, the mixing energy missed the measured or fitted one by 17 meV per atom on average, and by 48 in Cu–Au."}, "notes": ["Neither end member was found to have moments, and the cell was calculated without spin.", "The distances are means over each shared site's 3 nearest atoms.", "The formation energy is relative to ω-Ti (lower in r²SCAN than its usual form), bcc Nb, fcc Al and graphite."], "values": {"mixing_energy_meV_per_atom": -10.2, "interaction_parameter_eV_per_shared_site": -0.109, "formation_energy_eV_per_atom": -0.753, "density_g_per_cm3": 4.66, "volume_Å3_per_atom": 14.01, "volume_above_vegards_law_percent": -0.1, "mean_nearest_neighbour_distances_Å": {"Nb–C": 2.16, "Ti–C": 2.11}}, "structure": {"cell": {"a": 3.07, "c": 13.737}, "sites": [[{"Nb": 0.25, "Ti": 0.75}, "4f", "1/3", "2/3", 0.5853], ["Al", "2c", "1/3", "2/3", 0.25], ["C", "2a", 0, 0, 0]], "relaxed_in": "r²SCAN", "starting_structure": "one between the relaxed Nb2AlC and Ti2AlC, both begun in the structure of Nb2AlC, which is a calculated one from the Materials Project"}, "ground_state": {"method": "r²SCAN", "program": "dft", "energy_above_hull_meV_per_atom": 9}, "notes_on_the_results": {"notes": ["Among measured and predicted phases the hull is of Ti3AlC2 (P6_3/mmc), Nb2Al (P4_2/mnm) and NbAl3 (I4/mmm), and lies 19 meV per atom below the end members in this structure, from which the mixing energy is taken.", "The mixing energy takes the end members on the cell's own k-points, and would be −10.6 meV per atom with them on their usual meshes. In our tests on small cells of metals, the k-points left errors of up to 4 meV per atom in the mixing energy.", "The structure is the supercell's average, in Nb2AlC's symmetry, and the atoms lie up to 0.07 Å from its sites. A learned potential took the relaxation's first steps, and DFT finished it.", "Another structure of this formula, one from the Materials Project in space group P3m1, lies 2 meV per atom below the crystal, which counts as a tie, and has nearly the same volume."]}, "run_times": {"this_property": ["r²SCAN single point, 5 runs (8 atoms): from 5 s (363 k-points, light settings) to 11 s (363 k-points, spin-polarised, light settings) on 4 vCPUs, summing to 41 s.", "r²SCAN relaxation (8 atoms, 432 k-points, 4 steps): 6 s on 4 vCPUs (AMD EPYC 9R45).", "r²SCAN single point with band energies (8 atoms, 507 k-points, bands at 164 k-points): 10 s on 4 vCPUs (Intel Xeon 6975P-C).", "The learned potential PET-MAD, first guess at the structure, which DFT may not use (8 atoms): 13 s on 4 vCPUs (Intel Xeon).", "r²SCAN single point, 7 runs (8 atoms): from 6 s (432 k-points, light settings) to 49 s (960 k-points) on 4 vCPUs (AMD EPYC), summing to 2.2 min.", "r²SCAN single point (64 atoms, 120 k-points): 2.4 min on 16 vCPUs (AMD EPYC).", "r²SCAN relaxation (8 atoms, 432 k-points, 5 steps): 9 s on 4 vCPUs (AMD EPYC).", "r²SCAN relaxation (64 atoms, 60 k-points, 4 steps): 2.6 min on 16 vCPUs (Intel Xeon).", "r²SCAN single point with band energies (8 atoms, 507 k-points, bands at 164 k-points): 10 s on 4 vCPUs (AMD EPYC).", "The learned potential PET-MAD, relaxations of the shaken end members, with the choice of their supercell (64 atoms): 25 s on 4 vCPUs (AMD EPYC).", "icet and the learned potential PET-MAD, search for a special quasirandom structure, and its relaxation to start DFT from (64 atoms): 27 s on 4 vCPUs (AMD EPYC).", "Together these used 97 vCPU-minutes.", "Its runs, timed or not, include those on its pure end members."]}}